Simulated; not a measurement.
{"formula": "Rb3InH6", "space_group": "Cmc2_1", "property": "spin–orbit splittings at the band edges", "method": {"name": "r²SCAN with spin–orbit coupling", "program": "dft", "known_error": "In our tests on 11 semiconductors with no atom heavier than tellurium, r²SCAN's split-off energies were typically 5% under the measured ones (in Carrier and Wei, arXiv:cond-mat/0403409), while its gaps are usually too narrow, and its spin splittings have had only one test against measurement (Sakano et al., arXiv:1205.3005)."}, "notes": ["The bands, and so the gap, were made self-consistent with spin–orbit coupling, with no atom moved.", "Coordinates of k are in the reciprocal axes of the conventional cell.", "The remaining notes are on the crystal's structure and ground state.", "The gap in r²SCAN is typically 20 to 30% too narrow, by our tests."], "caution": "The crystal's structure or ground state is in some doubt; see the notes after the results.", "values": {"r²SCAN_gap_without_the_coupling_eV": 3.18, "r²SCAN_gap_with_the_coupling_eV": 3.18, "valence_top_at": "zone-boundary point k = (0.5, 0.5, 0)", "conduction_bottom_at": "Γ", "valence_spin_splitting_meV": 0, "valence_spin_splitting_coefficient_α_eV_Å": "under 0.05", "conduction_spin_splitting_meV": 0, "conduction_spin_splitting_coefficient_α_eV_Å": "under 0.05"}, "structure": {"cell": {"a": 13.114, "b": 9.361, "c": 7.602}, "sites": [["Rb", "4a", 0, 0.0404, 0], ["Rb", "8b", 0.2227, 0.3493, 0.1123], ["In", "4a", 0, 0.3579, 0.6785], ["H", "4a", 0, 0.2688, 0.4754], ["H", "4a", 0, 0.4557, 0.1519], ["H", "8b", 0.1076, 0.2993, 0.8005], ["H", "8b", 0.1649, 0.0702, 0.2702]], "relaxed_in": "r²SCAN", "starting_structure": "a calculated one from the Alexandria database"}, "ground_state": {"method": "r²SCAN", "program": "dft", "energy_above_hull_meV_per_atom": 61, "magnetic_order": "none"}, "notes_on_the_results": {"notes": ["Without the coupling, neither edge is a threefold level that lies clear of the other bands, so no split-off energy is given.", "Spins at the valence edge: the band's two branches lie within 1 meV of each other. Near the zone-boundary point k = (0.5, 0.5, 0) they have no splitting that is linear in k, or one with a coefficient under 0.05 eV Å. The fit gives about 0.039, which is too small to be resolved here.", "Spins at the conduction edge: the band's two branches lie within 1 meV of each other. Near Γ they have no splitting that is linear in k, or one with a coefficient under 0.05 eV Å. The fit gives about 0.008, which is too small to be resolved here.", "The remaining notes are on the crystal's structure and ground state.", "Started from a learned potential's guess instead, DFT relaxes the crystal into another form, with space group Cmc2_1 and 21.07 Å³ per atom, which is 24 meV per atom lower, and which the energy above the hull doesn't count."]}, "run_times": {"this_property": ["r²SCAN+SOC single point with band energies (20 atoms, 3×3×3 k-mesh, with a search for the band edges over many further k-points): 54 s on 16 vCPUs (Intel Xeon)."]}}